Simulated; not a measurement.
{"formula": "ScTi2N", "space_group": "Cmmm", "property": "electric field gradients and quadrupole couplings", "method": {"name": "r²SCAN", "program": "dft", "known_error": "In our tests on 74 crystals, 83 quadrupole couplings of various elements lay typically 10% from the measured ones, and within 25% four times in five, though small ones can be far off."}, "notes": ["The gradients are for atoms at rest. Vzz is the tensor's principal value of largest size. A coupling is the size of eQVzz/h, for the isotope's tabulated quadrupole moment Q (Stone, IAEA, INDC(NDS)-0833, 2021)."], "caution": "Some of these results are doubtful; see the notes after them.", "values": {"sites": {"Sc": {"Vzz_1e21_V_per_m2": -1.77, "asymmetry": 0.09, "Vzz_axis": "along a (towards a neighbouring N)", "isotope": "45Sc", "quadrupole_coupling_size_MHz": 9.39, "highest_NQR_line_MHz": 2.01}, "Ti": {"Vzz_1e21_V_per_m2": 6.93, "asymmetry": 0.3, "isotope": "49Ti", "quadrupole_coupling_size_MHz": 41.4, "highest_NQR_line_MHz": 8.78}, "N": {"Vzz_1e21_V_per_m2": 1.34, "asymmetry": 0.04, "isotope": "14N", "quadrupole_coupling_size_MHz": 0.661, "highest_NQR_line_MHz": 0.502}}}, "structure": {"cell": {"a": 4.588, "b": 8.675, "c": 3.039}, "sites": [["Sc", "2a", 0, 0, 0], ["Ti", "4j", 0, 0.3415, 0.5], ["N", "2b", 0.5, 0, 0]], "relaxed_in": "r²SCAN", "starting_structure": "a calculated one from the Alexandria database"}, "ground_state": {"method": "r²SCAN", "program": "dft", "energy_above_hull_meV_per_atom": 77, "magnetic_order": "none"}, "notes_on_the_results": {"notes": ["At Ti and N, a coarser mesh of k-points may change the gradient by up to a quarter, or by 0.04 × 10²¹ V/m² where it is small."]}, "run_times": {"this_property": ["r²SCAN single point with electric field gradients, 2 runs (4 atoms): 9 s (6,480 k-points) and 18 s (16,848 k-points) on 16 vCPUs (AMD EPYC)."]}}